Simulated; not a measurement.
{"formula": "Na3NbS4", "space_group": "Fdd2", "property": "spin–orbit splittings at the band edges", "method": {"name": "r²SCAN with spin–orbit coupling", "program": "dft", "known_error": "In our tests on 11 semiconductors with no atom heavier than tellurium, r²SCAN's split-off energies were typically 5% under the measured ones (in Carrier and Wei, arXiv:cond-mat/0403409), while its gaps are usually too narrow, and its spin splittings have had only one test against measurement (Sakano et al., arXiv:1205.3005)."}, "notes": ["The bands, and so the gap, were made self-consistent with spin–orbit coupling, with no atom moved.", "The remaining notes are on the crystal's structure and ground state.", "The gap in r²SCAN is typically 20 to 30% too narrow, by our tests."], "values": {"r²SCAN_gap_without_the_coupling_eV": 2.57, "r²SCAN_gap_with_the_coupling_eV": 2.57, "valence_top_at": "Γ", "conduction_bottom_at": "Γ", "valence_spin_splitting_meV": 2, "valence_spin_splitting_coefficient_α_eV_Å": "under 0.05", "conduction_spin_splitting_meV": 0, "conduction_spin_splitting_coefficient_α_eV_Å": "under 0.05"}, "structure": {"cell": {"a": 27.14, "b": 28.484, "c": 7.907}, "sites": [["Na", "8a", 0, 0, 0], ["Na", "8a", 0, 0, 0.4836], ["Na", "16b", 0.0029, 0.2467, 0.0143], ["Na", "16b", 0.0261, 0.3771, 0.7277], ["Na", "16b", 0.0938, 0.1442, 0.366], ["Na", "16b", 0.1101, 0.3437, 0.1552], ["Na", "16b", 0.1209, 0.4725, 0.2219], ["Nb", "16b", 0.0105, 0.1147, 0.7974], ["Nb", "16b", 0.1233, 0.007, 0.293], ["S", "16b", -0.0005, 0.3446, 0.0532], ["S", "16b", 0.0504, 0.1586, 0.9959], ["S", "16b", 0.0547, 0.0487, 0.7443], ["S", "16b", 0.0564, 0.0536, 0.2486], ["S", "16b", 0.0645, 0.4062, 0.4069], ["S", "16b", 0.0753, 0.2869, 0.7444], ["S", "16b", 0.0833, 0.2497, 0.2959], ["S", "16b", 0.0962, 0.4359, 0.8888]], "relaxed_in": "r²SCAN", "starting_structure": "a calculated one from the Materials Project"}, "ground_state": {"method": "r²SCAN", "program": "dft", "energy_above_hull_meV_per_atom": 0, "magnetic_order": "none"}, "notes_on_the_results": {"notes": ["Without the coupling, neither edge is a threefold level that lies clear of the other bands, so no split-off energy is given.", "Spins at the valence edge: the band's two branches lie 2.0 meV apart. The edge lies 0.037 Å⁻¹ from Γ, where time reversal makes them meet, and under 1 meV higher than the band there. Near Γ they have no splitting that is linear in k, or one with a coefficient under 0.05 eV Å. The fit gives about 0.028, which is too small to be resolved here.", "Spins at the conduction edge: the band's two branches lie within 1 meV of each other. Near Γ they have no splitting that is linear in k, or one with a coefficient under 0.05 eV Å. The fit gives about 0.013, which is too small to be resolved here."]}, "run_times": {"this_property": ["r²SCAN+SOC single point with band energies (64 atoms, 12 k-points, with a search for the band edges over many further k-points): 17 min on 16 vCPUs (Intel Xeon)."]}}